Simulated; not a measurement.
{"formula": "CdSb2O4", "space_group": "C2/m", "property": "spin–orbit splittings at the band edges", "method": {"name": "r²SCAN with spin–orbit coupling", "program": "dft", "known_error": "In our tests on 11 semiconductors with no atom heavier than tellurium, r²SCAN's split-off energies were typically 5% under the measured ones (in Carrier and Wei, arXiv:cond-mat/0403409), while its gaps are usually too narrow, and its spin splittings have had only one test against measurement (Sakano et al., arXiv:1205.3005)."}, "notes": ["The bands, and so the gap, were made self-consistent with spin–orbit coupling, with no atom moved.", "The crystal has an inversion, which with time reversal keeps every level twofold, so no band's spins are split.", "Coordinates of k are in the reciprocal axes of the conventional cell.", "The remaining notes are on the crystal's structure and ground state.", "The gap in r²SCAN+rVV10 is typically 20 to 30% too narrow, by our tests."], "structure": {"cell": {"a": 19.068, "b": 4.075, "c": 5.83, "beta": 100.36}, "sites": [["Cd", "4i", 0.2464, 0, 0.2493], ["Sb", "4i", 0.0933, 0, 0.8341], ["Sb", "4i", 0.4096, 0, 0.7044], ["O", "4i", 0.0949, 0, 0.1844], ["O", "4i", 0.1959, 0, 0.8716], ["O", "4i", 0.3072, 0, 0.6102], ["O", "4i", 0.4103, 0, 0.0536]], "relaxed_in": "r²SCAN+rVV10", "starting_structure": "a guess, made by putting other elements into another crystal's structure, and relaxing or resizing it with learned potentials"}, "values": {"r²SCAN_gap_without_the_coupling_eV": 2.82, "r²SCAN_gap_with_the_coupling_eV": 2.8, "valence_top_at": "zone-boundary point k = (1, 0, 0)", "conduction_bottom_at": "near k = (0, 0.39, 0.5)", "valence_spin_splitting_meV": 0, "valence_spin_splitting_coefficient_α_eV_Å": 0, "conduction_spin_splitting_meV": 0, "conduction_spin_splitting_coefficient_α_eV_Å": 0}, "ground_state": {"method": "r²SCAN+rVV10", "program": "dft", "energy_above_hull_meV_per_atom": 17, "magnetic_order": "none"}, "notes_on_the_results": {"notes": ["Without the coupling, neither edge is a threefold level that lies clear of the other bands, so no split-off energy is given.", "The remaining notes are on the crystal's structure and ground state.", "An estimate puts this formula's other structure higher. It rests on a stored DFT result in the DFT code's r²SCAN, shifted by a fit to the scale of the DFT code's r²SCAN+rVV10. Only the shift depends on a structure that a learned potential relaxed."]}, "run_times": {"this_property": ["r²SCAN single point (14 atoms, 48 k-points): 5 s on 4 vCPUs (AMD EPYC).", "r²SCAN single point (14 atoms, 200 k-points): 5 s on 16 vCPUs (AMD EPYC).", "r²SCAN single point with band energies (14 atoms, 48 k-points, bands at 88 k-points): 6 s on 16 vCPUs (AMD EPYC).", "r²SCAN single point with band energies (14 atoms, 48 k-points, bands at 18 k-points): 6 s on 4 vCPUs (AMD EPYC).", "r²SCAN+SOC single point with band energies (14 atoms, 48 k-points, with a search for the band edges over many further k-points): 11 s on 16 vCPUs (AMD EPYC).", "Together these used 6.6 vCPU-minutes."]}}